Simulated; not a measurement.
{"title": "On ScF₃(100) at its fivefold site, one Sc atom takes 1 dmae in exchange for the surface's halide", "sort": "ligand exchange", "process": "A model of a step in thermal atomic layer etching. Materials and reagents are varied systematically, so this pair needn't be a known or workable etch.", "surface": "ScF₃(100) at its fivefold site. The reacting atom is one of the top Sc atoms, chosen for its low coordination. It starts with 5 F as neighbours, of which no F is terminal.", "notation": "Each energy is that of its equation's right side less the left, so it's negative where energy is released. What isn't in square brackets is a gas. dmae is 2-dimethylaminoethoxide.", "series": [{"series": "On fluorides and fluorinated surfaces, a metal atom takes 1 dmae in exchange for the surface's halide", "what_changes": "the surface", "here": "ScF₃(100) at its fivefold site"}, {"series": "On ScF₃(100) at its fivefold site, one Sc atom takes 1 of an anionic ligand in exchange for the surface's halide", "what_changes": "the ligand", "here": "dmae"}, {"series": "On ScF₃(100) at its fivefold site, one Sc atom takes one dmae after another", "what_changes": "their number", "here": 1}], "method": {"slab": "The slab was cut from the crystal, at r²SCAN+rVV10's lattice, as a stoichiometric and nonpolar one whose ending the learned potential PET-MAD chose. Both its sides were relaxed in r²SCAN+rVV10 before its lowest atoms were held. For this record DFT relaxed all but the 35 held atoms of the slab's 120 (Sc₃₀F₉₀), in a periodic cell of 12.72 by 12.72 Å at 90° (1.62 nm²) that is 32.5 Å high.", "dft": "Plane-wave PAW DFT in our DFT code, with a cutoff of 570 eV (around which the plane waves fade out), the Γ point alone, Gaussian smearing of 0.02 eV and a dipole correction. Each gas is one molecule in a box, at the same cutoff. Structures were converged on r²SCAN+rVV10's own forces, to 0.03 eV/Å unless a doubt says otherwise, by our optimiser, in which a learned potential only chooses the next point. Each energy is then a single point with a search for lower electronic states, magnetic ones included. The values in HSE06-D3(BJ), rev-vdW-DF2, RPBE and ωB97M-V are such single points on r²SCAN+rVV10's structures, and not those methods' own minima or saddles. RPBE has no dispersion term, so can put a state that dispersion binds, as it does a large adsorbed molecule, far too high.", "search": "Each changed surface was searched with the potential PET-MAD-S 1.6, learned from r²SCAN without spin, with D3(BJ) added, in 192 to 528 relaxations from random starts, short hot dynamics, ligands placed anew and hops of anions. Only forms in which every ligand is whole and bonded to the reacting atom, and no other metal atom has moved by over 1.6 Å, were counted. Those counts include a deeper search, from new starts and with more moves of anions, for the surface without its Sc atom and 3 F. The vacancy was also searched without the limit on moves. More starts were then made from these states' forms and their relatives' (with other ligands, or more or fewer, on this slab or a like one), and most were first relaxed and ranked with a second learned potential. Such a start led DFT to the given form of [the surface without its Sc atom and 3 F] and [the surface without its Sc atom and 3 F, with its other metal atoms free to change sites]. This record's counts and times leave out that ranking, and the starts that weren't kept. Molecules' shapes and spins were searched with the learned potential OrbMol-v2. DFT relaxed the lowest one or few of each, and its own lowest is given. A lower form may exist.", "crystal": "The bulk crystal is ScF₃ in the space group Pm-3m, relaxed in r²SCAN+rVV10, with a 5×5×5 mesh of k-points."}, "known_errors": ["This sort missed our check against the temperatures at which chlorosilanes and TiCl₄ begin to etch fluoride powders, which tests only an order. Over 17 cases, the energy of an atom's whole removal from one flat face in r²SCAN+rVV10 put 28 of 38 like pairs (74%) in the measured order, where the mark was 75% and chance gives 50%. Those cases rest on seven slabs, and no other ligand or sort of surface was tested.", "A search with twice the effort and another seed led DFT to a form of one of the changed surfaces over 0.1 eV lower in 11 of 46 repeated cases (by up to 1.33 eV). Those repeats were made without any deeper search. On halides, slabs with 1.5 to 2.1 times the atoms changed 12 cases' energies by 0.076 eV on average (2.1% of their mean size), and by at most 0.22. VASP, on the same structures and where it found the same total moments, changed 26 cases' energies by 0.035 eV on average (1.3% of their mean size), and by at most 0.18. A finer k-mesh changed 24 cases' energies by 0.007 eV on average (0.2% of their mean size), and by at most 0.08.", "With two or more ligands on the atom, one search alone can miss a far lower form. ", "Molecules and crystals passed our check of the changes between like cases, against measured or tabulated enthalpies, which include the vibrations that these energies lack. r²SCAN+rVV10's mean errors, with their shares of the enthalpies' mean size, were 0.17 eV (5%) for 19 sublimations of halides, 0.10 eV (9%) for 13 gaseous dimers and adducts, 0.31 eV (33%) for 9 gas reactions that each exchange two to four F for Cl (half of it from InF₃ alone) and 0.33 eV (35%) for 4 reactions that form gaseous acetylacetonates. In the first two groups its values mostly lie above the enthalpies. On r²SCAN+rVV10's structures the four shares were 4, 8, 50 and 52% in HSE06-D3(BJ); 11, 10, 39 and 46% in rev-vdW-DF2; 43, 42, 41 and 53% in RPBE; 4, 5, 35 and 24% in ωB97M-V.", "Energies are electronic ones, extrapolated to no smearing, with no zero-point, thermal or entropy terms and no spin–orbit coupling. They hold for this slab and coverage, and the slab's size wasn't varied for this case.", "These are differences between minima. No barrier was calculated, nor any decomposition of the ligands, and each gas is the one written molecule, though some would condense or form larger ones."], "doubts": ["Some of these results are doubtful; see the notes after them."], "values": [{"quantity": "energy to take up the last ligand from its acid", "definition": "[the starting surface] + Hdmae → [the surface with 1 dmae on its Sc atom and 1 F fewer] + HF", "eV": {"r²SCAN+rVV10": -0.81, "HSE06-D3(BJ)": -0.74, "rev-vdW-DF2": -0.62, "RPBE": 0.44, "ωB97M-V": -0.87}, "agreement": "The 4 methods with dispersion agree on the sign, and span 0.25 eV, or 31% of r²SCAN+rVV10's value. RPBE, without dispersion, has the opposite sign to r²SCAN+rVV10."}, {"quantity": "energy for the atom to leave with its ligands", "definition": "[the surface with 1 dmae on its Sc atom and 1 F fewer] → [the surface without its Sc atom and 3 F] + ScF₂(dmae)", "eV": {"r²SCAN+rVV10": 5.35, "HSE06-D3(BJ)": 5.8, "rev-vdW-DF2": 4.96, "RPBE": 3.99, "ωB97M-V": 5.47}, "agreement": "The 4 methods with dispersion agree on the sign, and span 0.84 eV, or 16% of r²SCAN+rVV10's value. RPBE, without dispersion, has the same sign as r²SCAN+rVV10."}, {"quantity": "energy for the atom to leave as its plain halide", "definition": "[the starting surface] → [the surface without its Sc atom and 3 F] + ScF₃", "eV": {"r²SCAN+rVV10": 5.04, "HSE06-D3(BJ)": 5.53, "rev-vdW-DF2": 4.78, "RPBE": 4.57, "ωB97M-V": 5.09}, "agreement": "The 4 methods with dispersion agree on the sign, and span 0.75 eV, or 15% of r²SCAN+rVV10's value. RPBE, without dispersion, has the same sign as r²SCAN+rVV10."}, {"quantity": "energy of the whole removal from this site", "definition": "[the starting surface] + Hdmae → [the surface without its Sc atom and 3 F] + ScF₂(dmae) + HF", "eV": {"r²SCAN+rVV10": 4.54, "HSE06-D3(BJ)": 5.06, "rev-vdW-DF2": 4.34, "RPBE": 4.43, "ωB97M-V": 4.6}, "agreement": "The 4 methods with dispersion agree on the sign, and span 0.72 eV, or 16% of r²SCAN+rVV10's value. RPBE, without dispersion, has the same sign as r²SCAN+rVV10."}, {"quantity": "energy of the vacancy's healing", "definition": "[the surface without its Sc atom and 3 F] → [the surface without its Sc atom and 3 F, with its other metal atoms free to change sites]", "eV": {"r²SCAN+rVV10": -0.47, "HSE06-D3(BJ)": -0.46, "rev-vdW-DF2": -0.44, "ωB97M-V": -0.5}}, {"quantity": "energy of the whole removal from the bulk crystal", "definition": "[one Sc atom's share of the bulk crystal] + Hdmae → ScF₂(dmae) + HF", "eV": {"r²SCAN+rVV10": 3.26, "HSE06-D3(BJ)": 3.22, "rev-vdW-DF2": 2.83, "RPBE": 2.34, "ωB97M-V": 3.3}, "agreement": "The 4 methods with dispersion agree on the sign, and span 0.47 eV, or 14% of r²SCAN+rVV10's value. RPBE, without dispersion, has the same sign as r²SCAN+rVV10."}], "notes": ["The energies of leaving and removal are to the vacancy at the atom's own site. Adding the energy of healing gives them once its neighbours have moved. The healed form includes a wider rearrangement of the slab."], "states": {"about": "All of these are r²SCAN+rVV10's, unless a key names another method. An atom's number is its place in the cell, and a bonded neighbour is any atom within about 1.3 times the sum of the covalent radii. A slab's gap and edges are those of the whole thin slab at its k-points, surface states and underside included, so they aren't the material's own. Where a molecule has no bound empty level, its LUMO is a state of its box. The dipole is the whole cell's, and is positive where its positive end is on top. Numbers differ from state to state. Positions are those of the reacting atom, its ligands and their bonded neighbours, or of the atoms around a vacancy, with the vacuum along +z.", "each": [{"state": "the starting surface", "formula": "Sc₃₀F₉₀", "bonded_neighbours_Å": {"Sc23": "F70 1.92, F97 1.98, F98 1.99, F99 1.99, F92 1.99"}, "bonds_that_tie_it_to_the_surface_Å": {"Sc23": [1.92, 1.98, 1.99, 1.99, 1.99]}, "bader_charges_e": {"Sc23": 2.27}, "gap_eV": {"r²SCAN+rVV10": 5.96, "HSE06-D3(BJ)": 7.66}, "band_edges_from_the_vacuum_eV": {"r²SCAN+rVV10": {"highest_filled": -10.08, "lowest_empty": -4.12}, "HSE06-D3(BJ)": {"highest_filled": -11.18, "lowest_empty": -3.52}}, "dipole_e_Å": 0.01, "positions_Å": "Sc23 8.91 1.27 15.91; F70 8.82 1.41 13.99; F92 10.78 0.63 16.08; F97 9.55 3.12 16.28; F98 7.06 1.87 16.30; F99 8.31 -0.61 16.11"}, {"state": "the surface with 1 dmae on its Sc atom and 1 F fewer", "formula": "Sc₃₀C₄H₁₀NOF₈₉", "other_starts_relaxed_by_dft_lie_higher_by_eV": [0.02, 0.07, 0.09], "bonded_neighbours_Å": {"Sc23": "F97 2.02, F96 2.03, F91 2.03, F98 2.04, O120 2.10, N123 2.35"}, "bonds_that_tie_it_to_the_surface_Å": {"Sc23": [2.02, 2.03, 2.03, 2.04]}, "ligands'_bonds_to_metal_atoms_Å": ["dmae: O120–Sc22 2.10, O120–Sc23 2.10, N123–Sc23 2.35"], "rise_from_its_starting_place_Å": 0.19, "bader_charges_e": {"Sc23": 2.23, "O120": -1.22, "N123": -1.1, "sum over the ligands": -0.56}, "gap_eV": {"r²SCAN+rVV10": 4.16, "HSE06-D3(BJ)": 5.53}, "band_edges_from_the_vacuum_eV": {"r²SCAN+rVV10": {"highest_filled": -7.5, "lowest_empty": -3.34}, "HSE06-D3(BJ)": {"highest_filled": -8.25, "lowest_empty": -2.71}}, "dipole_e_Å": 0.7, "positions_Å": "Sc22 10.15 5.06 16.30; Sc23 8.91 1.26 16.09; F91 10.79 0.47 16.04; F96 8.92 1.49 14.08; F97 7.02 1.98 16.15; F98 8.22 -0.66 16.03; O120 9.78 3.05 16.78; C121 10.35 2.79 18.09; C122 9.26 2.24 18.97; N123 8.78 0.95 18.42; C124 9.67 -0.14 18.87; C125 7.42 0.67 18.93; H126 11.18 2.08 17.99; H127 10.74 3.71 18.52; H128 9.61 2.11 20.01; H129 8.43 2.95 18.97; H130 10.70 0.07 18.62; H131 9.35 -1.07 18.41; H132 9.59 -0.25 19.96; H133 7.07 -0.28 18.52; H134 6.74 1.48 18.65; H135 7.44 0.59 20.02"}, {"state": "Hdmae", "formula": "C₄H₁₁NO", "bonded_neighbours_Å": {"H1": "O2 0.97"}, "bader_charges_e": {"H1": 0.57, "O2": -1.14, "N5": -1.05}}, {"state": "HF", "formula": "HF", "bonded_neighbours_Å": {"H1": "F2 0.92"}, "bader_charges_e": {"H1": 0.72, "F2": -0.72}}, {"state": "the surface without its Sc atom and 3 F", "formula": "Sc₂₉F₈₇", "other_starts_relaxed_by_dft_lie_higher_by_eV": [0.4, 0.5, 0.62, 0.79], "bonded_neighbours_Å": {"Sc13": "F39 1.91, F69 2.00, F68 2.00, F70 2.00, F61 2.01", "Sc25": "F100 1.99, F109 2.03, F77 2.04, F90 2.04, F99 2.08, F101 2.21", "Sc23": "F97 2.00, F108 2.01, F95 2.02, F71 2.03, F92 2.11, F96 2.16", "Sc24": "F74 1.98, F98 2.00, F94 2.00, F108 2.13, F97 2.13, F99 2.14", "Sc28": "F86 2.00, F105 2.01, F106 2.03, F89 2.04, F109 2.11, F100 2.14", "F95": "Sc23 2.02, Sc22 2.11", "F90": "Sc25 2.04, Sc29 2.09"}, "gap_eV": {"r²SCAN+rVV10": 5.6, "HSE06-D3(BJ)": 7.32}, "dipole_e_Å": 0.18, "positions_Å": "Sc13 8.92 1.25 11.89; Sc23 7.74 -3.77 15.88; Sc24 6.18 -6.68 15.83; Sc25 3.96 2.60 15.89; Sc28 1.01 4.07 15.81; F90 2.55 1.25 15.30; F95 9.05 -5.18 15.27"}, {"state": "ScF₂(dmae)", "formula": "ScC₄H₁₀NOF₂", "bonded_neighbours_Å": {"Sc1": "F2 1.87, F3 1.87, O4 1.93, N7 2.27"}, "bader_charges_e": {"Sc1": 2.09, "F2": -0.76, "F3": -0.76, "O4": -1.22, "N7": -1.1}, "homo_lumo_gap_eV": {"r²SCAN+rVV10": 5.19, "HSE06-D3(BJ)": 6.29}, "positions_Å": "Sc1 9.27 7.76 9.91; F2 10.93 7.65 9.05; F3 8.44 6.23 10.62; O4 8.54 9.48 10.37; C5 7.41 9.97 9.72; C6 6.76 8.85 8.91; N7 7.82 8.08 8.20; C8 7.26 6.85 7.62; C9 8.47 8.89 7.16; H10 7.67 10.82 9.07; H11 6.66 10.35 10.44; H12 6.02 9.23 8.19; H13 6.27 8.15 9.58; H14 8.06 6.29 7.14; H15 6.82 6.25 8.41; H16 6.50 7.09 6.87; H17 9.25 8.30 6.68; H18 7.74 9.22 6.41; H19 8.94 9.76 7.61"}, {"state": "ScF₃", "formula": "ScF₃", "bonded_neighbours_Å": {"Sc1": "F3 1.84, F4 1.84, F2 1.84"}, "bader_charges_e": {"Sc1": 2.16, "F4": -0.72}}, {"state": "the surface without its Sc atom and 3 F, with its other metal atoms free to change sites", "formula": "Sc₂₉F₈₇", "other_starts_relaxed_by_dft_lie_higher_by_eV": [0.77, 0.79, 0.99, 1.0, 1.0, 1.1, 1.26], "bonded_neighbours_Å": {"Sc29": "F69 1.92, F96 1.96, F97 2.02, F91 2.02, F95 2.12", "F95": "Sc22 2.11, Sc29 2.12", "F69": "Sc29 1.92, Sc13 2.10", "F97": "Sc29 2.02, Sc23 2.17", "F96": "Sc29 1.96, Sc25 2.12", "F91": "Sc29 2.02, Sc26 2.12", "Sc26": "F81 1.95, F103 2.03, F104 2.04, F98 2.08, F109 2.09, F91 2.12", "Sc21": "F63 1.96, F105 2.04, F93 2.07, F107 2.10, F108 2.10, F92 2.10"}, "gap_eV": {"r²SCAN+rVV10": 5.53, "HSE06-D3(BJ)": 7.13}, "dipole_e_Å": 1.14}]}, "notes_on_the_results": {"doubts": ["In the surface without its Sc atom and 3 F, 3 atoms that lay over 6 Å from the site have moved by over 0.9 Å, so its energy includes a wider rearrangement, and may depend on the cell.", "Against the bulk crystal the vacancy costs 1.28 eV in r²SCAN+rVV10 but 1.83 in HSE06-D3(BJ), so its form may be peculiar to the former."]}, "run_times": ["r²SCAN+rVV10 relaxation in our DFT code, with the learned potential PET-MAD choosing the steps, 19 runs (116 to 135 atoms): 44 to 174 s each on 16 vCPUs (AMD EPYC, AMD EPYC 9755, Intel Xeon).", "r²SCAN+rVV10 single point in our DFT code, with a search for lower electronic states, 19 runs (116 to 135 atoms): 87 to 249 s each on 16 vCPUs (AMD EPYC, AMD EPYC 9755, Intel Xeon).", "search for low forms with the learned potential PET-MAD and D3(BJ), 3 runs (116 to 135 atoms): 1,313 to 2,833 s each on 16 vCPUs (AMD EPYC, Intel Xeon).", "search for low forms with the learned potential PET-MAD and D3(BJ), 3 runs (116 to 120 atoms): 1,536 to 3,007 s each on 32 vCPUs (AMD EPYC).", "rev-vdW-DF2 single point in our DFT code, with a search for lower electronic states, 4 runs (116 to 135 atoms): 55 to 144 s each on 16 vCPUs (AMD EPYC, AMD EPYC 9755, Intel Xeon).", "RPBE single point in our DFT code, with a search for lower electronic states, 4 runs (116 to 135 atoms): 38 to 95 s each on 16 vCPUs (AMD EPYC, AMD EPYC 9755).", "HSE06-D3(BJ) single point in our DFT code, with a search for lower electronic states, 3 runs (116 to 120 atoms): 18 to 24 s each on one H100.", "ωB97M-V single point in our DFT code, with a search for lower electronic states (120 atoms): 54 s on one H200.", "HSE06-D3(BJ) single point in our DFT code, with a search for lower electronic states (135 atoms): 650 s on 16 vCPUs (AMD EPYC).", "a run of our DFT code that needed more memory (135 atoms): 1,307 s on 16 vCPUs (Intel Xeon).", "ωB97M-V single point in our DFT code, with a search for lower electronic states, 3 runs (116 to 135 atoms): 52 to 74 s each on one H100.", "search for a molecule's low forms with the learned potential OrbMol-v2, 4 runs (2 to 19 atoms): 13 to 43 s each on 8 vCPUs (AMD EPYC).", "r²SCAN+rVV10 relaxation of a molecule in our DFT code, with the learned potential OrbMol-v2 choosing the steps, 4 runs (2 to 19 atoms): 12 to 36 s each on 16 vCPUs (AMD EPYC).", "r²SCAN+rVV10 single point of a molecule in our DFT code, with a search for lower electronic states, 3 runs (2 to 17 atoms): 32 to 51 s each on 8 vCPUs (AMD EPYC).", "rev-vdW-DF2 single point of a molecule in our DFT code, with a search for lower electronic states, 3 runs (2 to 17 atoms): 18 to 31 s each on 8 vCPUs (AMD EPYC).", "RPBE single point of a molecule in our DFT code, with a search for lower electronic states, 3 runs (2 to 17 atoms): 9 to 18 s each on 8 vCPUs (AMD EPYC).", "HSE06-D3(BJ) single point of a molecule in our DFT code, with a search for lower electronic states (17 atoms): 17 s on one H200.", "ωB97M-V single point of a molecule in our DFT code, with a search for lower electronic states (17 atoms): 19 s on one H200.", "HSE06-D3(BJ) single point of a molecule in our DFT code, with a search for lower electronic states, 2 runs (2 to 4 atoms): 19 to 24 s each on 8 vCPUs (AMD EPYC).", "ωB97M-V single point of a molecule in our DFT code, with a search for lower electronic states, 2 runs (2 to 4 atoms): 60 to 66 s each on 8 vCPUs (AMD EPYC).", "r²SCAN+rVV10 single point of a molecule in our DFT code, with a search for lower electronic states (19 atoms): 99 s on 16 vCPUs (Intel Xeon).", "rev-vdW-DF2 single point of a molecule in our DFT code, with a search for lower electronic states (19 atoms): 85 s on 16 vCPUs (Intel Xeon).", "RPBE single point of a molecule in our DFT code, with a search for lower electronic states (19 atoms): 26 s on 16 vCPUs (Intel Xeon).", "HSE06-D3(BJ) single point of a molecule in our DFT code, with a search for lower electronic states (19 atoms): 64 s on 16 vCPUs (AMD EPYC 9755).", "ωB97M-V single point of a molecule in our DFT code, with a search for lower electronic states (19 atoms): 248 s on 16 vCPUs (AMD EPYC 9755).", "r²SCAN+rVV10 single point of the bulk crystal in our DFT code, with a search for lower electronic states (4 atoms): 5 s on 16 vCPUs (AMD EPYC).", "rev-vdW-DF2 single point of the bulk crystal in our DFT code, with a search for lower electronic states (4 atoms): 4 s on 16 vCPUs (AMD EPYC).", "RPBE single point of the bulk crystal in our DFT code, with a search for lower electronic states (4 atoms): 5 s on 16 vCPUs (AMD EPYC).", "HSE06-D3(BJ) single point of the bulk crystal in our DFT code, with a search for lower electronic states (4 atoms): 13 s on one H200.", "ωB97M-V single point of the bulk crystal in our DFT code, with a search for lower electronic states (4 atoms): 16 s on one H200."]}